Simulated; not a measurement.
{"formula": "K2NaBiF6", "space_group": "P2_1/c", "property": "relaxed structure and formation energy", "method": {"name": "r²SCAN", "program": "dft", "known_error": "On oxides and halides in our tests, it missed measured formation enthalpies by 0.07 eV per atom and volumes by 1% on average. Its competing phases and elements may have used any of our builds. Put on one zero, their energies agreed within 0.13 meV per atom in nine of ten, but about one magnetic run in fifty ended in another state."}, "notes": ["A learned potential took the relaxation's first steps, and DFT finished it. No distortion of lower symmetry was looked for, except any that an order of spins or orbitals brings, so the crystal may be unstable against one.", "The values with spin–orbit coupling rest on a further run, with no atom moved. All the others leave it out. In our tests on four compounds of Pb, formation energies lay 0.12 eV per atom below measured enthalpies on average without the coupling, and 0.03 below with it.", "The hull is built from a list of measured and predicted phases of these elements, in the same method. Most of those were relaxed by a learned potential and then loosely by DFT, which in a few left the potential's cell as it was.", "Without spin–orbit coupling, which lowers free atoms of Tl, Pb, Bi and Po, the cohesive energy is too high.", "A label such as F1 counts that element's sites, in the structure's order.", "The formation energy is relative to bcc K, bcc Na, rhombohedral Bi and F₂ molecules.", "Without spin–orbit coupling, the gap in r²SCAN of a compound of Pb, Bi or Po can be far wider than the real one, as it is in PbTe and Bi₂Te₃.", "With spin–orbit coupling a gap in r²SCAN is usually too narrow, so it needn't be nearer the real one than the gap without."], "structure": {"cell": {"a": 6.162, "b": 6.329, "c": 10.635, "beta": 124.59}, "sites": [["K", "4e", 0.2325, 0.0501, 0.7478], ["Na", "2a", 0, 0, 0], ["Bi", "2d", 0.5, 0, 0.5], ["F", "4e", 0.159, 0.2041, 0.4522], ["F", "4e", 0.2449, 0.7111, 0.4474], ["F", "4e", 0.3461, 0.0354, 0.251]], "relaxed_in": "r²SCAN", "before_relaxation": {"source": "a calculated one from the Alexandria database", "space_group": "P2_1/c", "cell": {"a": 6.269, "b": 6.434, "c": 10.851, "beta": 124.65}, "sites": [["K", "4e", 0.234, 0.0481, 0.748], ["Na", "2a", 0, 0, 0], ["Bi", "2d", 0.5, 0, 0.5], ["F", "4e", 0.1613, 0.202, 0.4527], ["F", "4e", 0.2476, 0.7125, 0.4469], ["F", "4e", 0.3489, 0.0367, 0.2538]]}}, "values": {"formation_energy_eV_per_atom": -2.838, "energy_above_hull_meV_per_atom": 26, "cohesive_energy_eV_per_atom": 3.87, "band_gap_eV": 5.53, "gap_is_direct": false, "least_direct_gap_eV": 5.57, "density_g_per_cm3": 4.13, "volume_Å3_per_atom": 17.07, "magnetic_order": "none", "formation_energy_with_spin_orbit_eV_per_atom": -2.78, "band_gap_with_spin_orbit_eV": 4.59, "least_direct_gap_with_spin_orbit_eV": 4.63, "dimensions_of_bonding": 3, "is_polar": false, "nearest_neighbours_Å": {"Bi–F": 2.26, "Na–F": 2.29, "K–F": 2.65}, "neighbours": {"K": "8 F at 2.65 to 3.17 Å [1 more F at 3.61 Å]", "Na": "6 F (2 at 2.29, 2 at 2.30 and 2 at 2.31 Å) [NaF₆ octahedron, angles 87 to 93°]", "Bi": "6 F at 2.26 Å [BiF₆ octahedron]", "F1": "1 Bi at 2.26 Å, 1 Na at 2.30 Å and 3 K (1 at 2.67, 1 at 2.91 and 1 at 3.07 Å)", "F2": "1 Bi at 2.26 Å, 1 Na at 2.31 Å and 3 K (1 at 2.66, 1 at 2.88 and 1 at 3.17 Å)", "F3": "1 Bi at 2.26 Å, 1 Na at 2.29 Å and 2 K at 2.65 and 2.71 Å"}, "shortest_distances_of_other_pairs_Å": {"K–Na": 3.58, "K–Bi": 3.61}, "lowest_mixture_of_other_formulas": [{"formula": "K2BiF5", "space_group": "Pnma", "share_of_atoms": 0.8, "formation_energy_eV_per_atom": -2.842, "structure_is_from": "the Materials Project"}, {"formula": "NaF", "space_group": "Fm-3m", "share_of_atoms": 0.2, "formation_energy_eV_per_atom": -2.951, "structure_is_from": "the Materials Project"}], "energy_above_that_mixture_meV_per_atom": 26}, "notes_on_the_results": {"notes": ["Through its 6 F, Na shares corners with 6 Bi. Through its 6 F, Bi shares corners with 6 Na. That count leaves out K.", "Another structure of this formula, one from the Materials Project in space group Fm-3m, lies 38 meV per atom above the crystal.", "No moments survive from a start with parallel spins.", "The band gap is indirect, from the zone-boundary point k = (0.5, 0.5, 0) to the zone-boundary point k = (0, 0.5, 0.5). The least direct gap lies at the zone-boundary point k = (0, 0.5, 0.5). Here k is in the reciprocal axes of the conventional cell."]}, "run_times": {"relaxation_and_ground_state": ["The learned potential PET-MAD, first guess at the structure, which DFT may not use (20 atoms): 13 s on 4 vCPUs (AMD EPYC).", "r²SCAN single point, 2 runs (20 atoms): 16 s (24 k-points) and 31 s (36 k-points, spin-polarised) on 4 vCPUs (Intel Xeon).", "r²SCAN single point (20 atoms, 120 k-points): 13 s on 16 vCPUs (Intel Xeon).", "r²SCAN relaxation (20 atoms, 36 k-points, 4 steps): 10 s on 16 vCPUs (Intel Xeon).", "r²SCAN single point with band energies, 2 runs (20 atoms, 36 k-points): 15 s (bands at 21 k-points) and 24 s (bands at 86 k-points) on 16 vCPUs (Intel Xeon).", "r²SCAN+SOC single point with band energies, 2 runs (20 atoms, 24 k-points): 7 s (bands at 13 k-points) and 27 s (with a search for the band edges over many further k-points) on 16 vCPUs.", "Together these used 30 vCPU-minutes."]}}